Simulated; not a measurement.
{"fragment": "I", "formula": "I", "covered_by": "Si*, 24 in the cell, or 17.6 a nm²", "face": "C54-TiSi₂(111)", "about": "Part of a network of reactions for the thermal atomic layer deposition of TiSi2 on itself. The slab was cut from the crystal at rev-vdW-DF2's lattice (a = 4.805, b = 8.267, c = 8.541 Å), and is 6.9 Å thick, with its lowest 42% of atoms held and Si outermost. In rev-vdW-DF2 it had the lowest surface energy of 26 endings of 9 low-index faces that aren't polar, each in its smallest cell, at chemical potentials midway between those of the film's equilibria with its two neighbouring solids. In rev-vdW-DF2's tests of this slab with Cl, CO and an adatom, a finer k-mesh than the energies' moved an energy of adsorption by up to 0.01 eV (1.1%), a wider cell (where the site was the same) by 0.006 eV (0.5%), and more held layers by 0.04 eV (3.5%), where the percentages are of those energies' mean size. The film is taken to be this form of the crystal, though it may grow in another, or be amorphous.", "method": "Plane-wave PAW DFT in our DFT code. rev-vdW-DF2 made the structures and vibrations, from starts that learned potentials proposed, and r²SCAN+rVV10, optB88-vdW and RPBE are single points on those structures. optB88-vdW is close kin to rev-vdW-DF2, so their agreement shows little. RPBE has no dispersion, so it binds large fragments too weakly, to the slab and to each other. A star marks what is adsorbed. Energies are electronic, with no zero-point energy unless they say so. PET-MAD ran with D3 dispersion. The slab is Ti24Si48, with its lowest 30 atoms held, in a cell of 1.36 nm² by 25 Å, with a dipole correction. Its k-mesh is 2×2 shifted for structures and 3×3 for energies, which are extrapolated from a Gaussian smearing of 0.2 eV. Each energy had a search for lower electronic states. rev-vdW-DF2's also tested for a magnet, and the other methods have spin only where it found one. In a bond or a structure the slab's atoms are marked (s) and the layer's (l), and z is from the slab's highest atom under the layer alone. Atoms count as bonded within 1.22 times the sum of their covalent radii plus 0.1 Å, and hollows of different stacking aren't told apart. Wavenumbers are with the slab held still, so by the reduced mass the stretch of a bond to one of its atoms is too low, by up to about half where that atom is much the lighter. The layer is held still too, so the stretch of a heavy atom's bond to one of its light atoms can be several times too low. The layer serves as the surface. Its atoms stay near their places in the lowest arrangement found in which all touch the slab, and none of the slab's moves by over about 1.8 Å. Each energy is taken against that layer alone. Whatever the equation names is added to the whole layer. Whether such a layer would form, or last at a process's temperature, isn't tested here.", "the_layer_alone_in_rev-vdW-DF2": {"copies_by_their_bonds": {"Si to 1 Si": 9, "Si to 2 Si and 1 Ti": 6, "Si to 4 Si and 2 Ti": 3, "Si to 3 Si and 2 Ti": 2, "Si to 2 Si": 1, "Si to 2 Si and 2 Ti": 1, "Si to 3 Si and 1 Ti": 1, "Si to 1 Si and 1 Ti": 1}, "contacts_of_bonding_length_between_copies": {"Si–Si": 41}, "it_rebuilds_the_face": "It moves atoms of the slab by up to about 1.1 Å."}, "known_errors": ["Against 9 binding energies of H, O and small molecules on Ru, Rh and Ir, derived from measurements, the mean absolute error was 0.33 eV (29% of the mean size) in rev-vdW-DF2, 0.49 (43%) in r²SCAN+rVV10, 0.33 (29%) in optB88-vdW and 0.29 (25%) in RPBE. In rev-vdW-DF2, all of them were too strong. RPBE's error is mostly that of NH₃ and two alkanes, which it binds too weakly or not at all. In rev-vdW-DF2, 7 differences between them of over 0.2 eV (0.61 on average) were 25% off, and 100% had the right sign. So rev-vdW-DF2 missed our pass mark (0.2 eV and 25%, with differences under 50% off and 85% right in sign). Trends between faces are barely tested. No measured case had a halogen, a precursor or a large ligand, or was on Mo or a compound.", "That check is of clean faces. Among spectators only two values were checked, water's binding among O on Ru and CO's barrier to burning among O on Rh (with 0.44 of a layer, against the measured 0.5), and the mean absolute error was 0.18 eV (20% of the mean size) in rev-vdW-DF2, 0.33 (37%) in r²SCAN+rVV10, 0.18 (21%) in optB88-vdW and 0.27 (30%) in RPBE. These are too few for a pass.", "A lower arrangement may exist. A fragment that is no step's reactant has seldom had such a start.", "Of 161 random states and tops on covered faces, a search twice as long from another seed found one lower by over 0.1 eV for 29 (18%), by 1.12 eV at most, and only a higher one for 25. It found one for 1 of the 2 that had none.", "In 14 random cases with no spin in the narrower cells, VASP's r²SCAN+rVV10 gave the saddles' heights over their two ends within 0.008 eV of this program's on average (1.0% of their mean size), and 0.04 eV at worst."], "search": "The learned potential PET-MAD relaxed 32 starts. Another learned potential relaxed the lowest again, with more starts. DFT relaxed 5 of the proposed structures.", "reaction": "I(g) → I*", "its_energy_eV": {"covered": {"rev-vdW-DF2": -2.92, "r²SCAN+rVV10": -2.92, "optB88-vdW": -3.07, "RPBE": -2.37, "range": "0.70 eV, 25% of their mean size (0.15 eV without RPBE)", "signs": "agree"}, "clean": {"rev-vdW-DF2": -2.46, "r²SCAN+rVV10": -2.45, "optB88-vdW": -2.44, "RPBE": -1.97}}, "rise_from_the_clean_face_eV": {"rev-vdW-DF2": -0.46, "r²SCAN+rVV10": -0.47, "optB88-vdW": -0.63, "RPBE": -0.4, "range": "0.23 eV, 47% of their mean size (0.17 eV without RPBE)", "signs": "agree"}, "in_rev-vdW-DF2": {"bonded": "I to 1 Si", "bonded_on_the_clean_face": "I to 1 Si and 1 Ti", "bonds_to_the_slab_Å": {"I1–Si(l)": [2.5]}, "bader_charge_e": -0.47, "work_function_eV": {"the_layer_alone": 4.53, "with_it": 4.72}, "structure_Å": "I1 0.00 0.00 4.31; Si(l) 1.12 0.46 2.12"}, "notes_on_the_results": {"doubts": ["I* moves an atom of the slab or the layer by 1.13 Å, so it doesn't simply lie on the face as that was cut."]}, "run_times": ["a search for a fragment's layers with the learned potential PET-MAD (102 atoms): 2,171 s on 16 vCPUs (AMD EPYC).", "anneals by molecular dynamics, and relaxations with a learned potential, and not DFT (96 atoms): 147 s on one shared H100.", "relaxations with a learned potential, and not DFT, 2 runs (96 to 97 atoms): 1 to 5 s each on one shared H100.", "rev-vdW-DF2 relaxation of a slab in our DFT code, 10 runs (96 to 97 atoms): 71 to 351 s each on 16 vCPUs (AMD EPYC, Intel Xeon).", "rev-vdW-DF2 single point on a slab in our DFT code, with a search for lower electronic states, 4 runs (96 to 97 atoms): 23 to 548 s each on 16 vCPUs (AMD EPYC, Intel Xeon).", "a search for a fragment's poses with the learned potential PET-MAD (97 atoms): 99 s on 16 vCPUs (AMD EPYC).", "r²SCAN+rVV10 single point on a slab in our DFT code, with a search for lower electronic states, 2 runs (96 to 97 atoms): 120 to 194 s each on 16 vCPUs (AMD EPYC).", "optB88-vdW single point on a slab in our DFT code, with a search for lower electronic states, 2 runs (96 to 97 atoms): 63 to 96 s each on 16 vCPUs (AMD EPYC, Intel Xeon).", "RPBE single point on a slab in our DFT code, with a search for lower electronic states, 2 runs (96 to 97 atoms): 32 to 35 s each on 16 vCPUs (AMD EPYC).", "rev-vdW-DF2 force constants of an adsorbate by finite differences in our DFT code (97 atoms): 94 s on 16 vCPUs (Intel Xeon)."]}